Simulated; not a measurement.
{"formula": "LiZnPO4·H2O", "space_group": "Pna2_1", "property": "second-order optical susceptibility", "method": {"name": "r²SCAN perturbation theory to third order, for the electrons at low frequency with the ions held", "program": "The DFT code, with our own scripts for the figures over directions", "known_error": "In our tests on 17 crystals with gaps over 1.5 eV in r²SCAN, a main entry was typically 15% from the one measured with infrared light and at worst 3 times it, in NaNO₂, and small entries were far rougher."}, "notes": ["The response has local fields but no excitons, and keeps r²SCAN's own gap, which is about 4.9 eV on its k-mesh, though a mesh can miss the band edges.", "d is half of χ⁽²⁾, in Voigt's notation with x, y and z along a, b and c. Symmetry, and Kleinman's at low frequency, gives the entries that aren't listed, and all change sign in the inverted crystal.", "A powder's d is Kurtz and Perry's root mean square over orientations, which ignores phase matching. The largest d is a size, without its sign.", "Miller's ratio is the powder's d over the cube of the mean linear susceptibility.", "The groups that contain hydrogen are held in one orientation here. In a real crystal such groups often turn or are disordered, which can average their share of the effect away.", "r²SCAN can make the gap of an oxide of Zn far too narrow and the electrons' response too large, as in our tests it made ZnO's d₃₃ three times what Zu et al. (arXiv:2304.14532) measured.", "The remaining notes are on the crystal's structure and ground state.", "The gap in r²SCAN is typically 20 to 30% too narrow, by our tests."], "values": {"powder_d_pm_per_V": 0.45, "largest_d_with_pump_and_harmonic_polarised_alike_pm_per_V": 0.97, "light_polarised_for_that_d": "along c", "d_pm_per_V": {"d33": 0.97, "d31": -0.43, "d32": -0.19}, "refractive_indices_for_light_polarised": {"along a": 1.562, "along b": 1.556, "along c": 1.584}, "miller_ratio_pm_per_V": 0.144}, "structure": {"cell": {"a": 10.789, "b": 7.946, "c": 4.978}, "sites": [["Li", "4a", 0.1906, 0.1881, 0], ["Zn", "4a", 0.1237, 0.3786, 0.4998], ["H", "4a", -0.0168, 1.0039, 0.6118], ["H", "4a", 0.025, 0.8228, 0.5804], ["P", "4a", 0.1636, 0.5942, 0.9964], ["O", "4a", 0.0221, 0.0904, 0.9874], ["O", "4a", 0.0436, 0.6866, 0.9199], ["O", "4a", 0.1613, 0.4142, 0.8773], ["O", "4a", 0.1788, 0.5794, 0.3039], ["O", "4a", 0.2263, 0.1917, 0.3777]], "relaxed_in": "r²SCAN", "starting_structure": "a calculated one from the Materials Project"}, "ground_state": {"method": "r²SCAN", "program": "dft", "energy_above_hull_meV_per_atom": 11, "magnetic_order": "none"}, "notes_on_the_results": {"notes": ["The remaining notes are on the crystal's structure and ground state.", "Another structure of this formula, a measured one (COD 7028168) in space group Pca2_1, lies 5 meV per atom below the crystal."]}, "run_times": {"this_property": ["r²SCAN DFPT Raman tensors and χ⁽²⁾ with their ground state (40 atoms, 16 k-points, 30-point k-mesh for the density and further k-points of its own for the field's response): 1.8 min on 16 vCPUs (AMD EPYC)."]}}